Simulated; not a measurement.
{"formula": "CoNiZn4", "space_group": "Cmmm", "property": "Bader charges", "method": {"name": "r²SCAN, with Bader's analysis of the density", "program": "our DFT code", "known_error": "In our tests on over 100 crystals, our DFT code's and VASP's mean charges of an element differed by 0.01 e in the median, and by about 0.3 e at most, in perchlorates, where our DFT code's match a calculation with all the electrons."}, "notes": ["A Bader charge is not an oxidation state: in a salt it's usually smaller, and in an alloy it also counts how the atoms share the space.", "Our own script averages the atoms' charges, and gives any maximum of the density on a bond between two like atoms of a non-metal or metalloid to those atoms.", "Electrons between the atoms, as in an electride, count as an atom's unless the density has a maximum there.", "The remaining notes are on the crystal's structure and ground state.", "r²SCAN puts the magnetic metals Cr, Fe and Co too low in energy beside many of their compounds, so one that has been made can seem unstable, most of all where that element is among its competing phases."], "caution": "The crystal's structure or ground state is in some doubt; see the notes after the results.", "values": {"mean_charges_e": {"Co": -0.31, "Ni": -0.41, "Zn": 0.18}, "mean_basin_volumes_Å3": {"Co": 13.2, "Ni": 13.2, "Zn": 15.3}}, "structure": {"cell": {"a": 5.177, "b": 8.217, "c": 4.113}, "sites": [["Co", "2a", 0, 0, 0], ["Ni", "2b", 0.5, 0, 0], ["Zn", "4e", 0.25, 0.25, 0], ["Zn", "4h", 0.2484, 0, 0.5]], "relaxed_in": "r²SCAN", "starting_structure": "a calculated one from the Alexandria database"}, "ground_state": {"method": "r²SCAN", "program": "our DFT code", "energy_above_hull_meV_per_atom": 101, "magnetic_order": "antiferromagnetic", "kind_of_order_is_decided_in_this_method": false}, "notes_on_the_results": {"notes": ["The remaining notes are on the crystal's structure and ground state.", "The magnetic order is undecided, since the lowest states are too close to rank with confidence. Only some starts reach its moments, and DFT often gives such a metal moments that the real one lacks, so this one's may not be real."]}, "run_times": {"this_property": ["Our DFT code, r²SCAN single point with Bader charges (12 atoms, 480 k-points, spin-polarised): 62 s on 16 vCPUs (AMD EPYC)."]}}